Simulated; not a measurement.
{"conductor": "Cu3Al (space group Pmmn)", "space_group": "Pmmn (59)", "shape": "a free-standing wire along [100]", "atoms_in_the_bare_cut's_repeat": "Al2Cu4", "nominal_diameter_nm_at_r²SCAN's_lattice": 0.47, "series": ["The wires of Cu3Al (space group Pmmn) along [100]"], "about": "The ballistic conductance counts the channels that are open along the current, with the atoms at rest. It's the most that this perfect periodic structure could pass, with ideal contacts, and isn't a resistivity: a real line conducts far less once it's longer than a mean free path, and roughness can scatter its surface's states most.", "method": "Plane-wave PAW DFT in VASP, in r²SCAN, PBEsol and RPBE, at 450 eV, with the datasets Al and Cu, about 11 Å of vacuum and no dipole correction. The structure is r²SCAN's, and in PBEsol and RPBE it's scaled evenly to that method's own bulk volume, without being relaxed again. The self-consistent run, which gives the work function, has a Gaussian smearing of 0.06 eV, and k-points that span 60 Å or more. In its fixed potential we took the bands and their slopes at 79 k-points in r²SCAN, on a mesh that is 8 times as fine near the Fermi level. Our own script then continued each level linearly across its cell of that mesh, found the chemical potential at 300 K, and averaged the number of open channels over the electrons' energies. The bulk's values are calculated likewise, along the same direction. The nominal diameter and cross-section are those of a cylinder that holds the conductor's atoms at the bulk's mean volume for an atom. The excess energy is at 0 K, over as much of the bulk crystal as its atoms make, with the rest as Al metal. That is a lower bound, as the conductor may form a richer compound before it can stand beside that element. 1 fΩ m² is 10⁻¹⁵ Ω m², and one quantum is 77.5 µS.", "structure_found_by": "Of the round cuts of about this diameter through the crystal, we took the one that breaks the fewest bonds for its girth and keeps near the formula, by a count of bonds and not by DFT. It keeps r²SCAN's bulk lattice along its axis, in the shortest repeat. PBEsol relaxed all its atoms, both as cut and from a shaken start with no symmetry. The shaken one ended no lower, to within 4 meV, so r²SCAN then relaxed the other. Longer repeats and other packings weren't searched, so it needn't be the lowest form, and a real wire might reconstruct or break up. r²SCAN's relaxation has 0.1 eV of smearing, and k-points that span 80 Å or more. With those it also tried a start with parallel moments and one with mixed signs. No moment of 0.1 μB stayed that lowers the cell by 3 meV, so the final runs start with no spin. r²SCAN was also searched again with its final run's settings, from parallel and mixed moments, and the lowest settled state is taken if it's over 3 meV lower, in that method alone and with no further relaxation.", "tests": "Our sums gave free electrons' exact conductance within 1% in one, two and three dimensions, but they can miscount at a node or a small gap, usually upwards, unless the mesh there is very fine. Several metals' bulk conductances are within about 1% of those that a second code, our DFT code, gave by another method, and CoSi's and CuAl2's within 3%. A finer mesh moved most tested bulks' by at most about 1%. In six wires, of Cu, Ru, Mo, NiAl, CoSi and NbAs, a cutoff of 600 eV, 5 Å more vacuum or denser k-points in the self-consistent run moved r²SCAN's conductance by at most 1.3%, its excess energy by 0.2% and its work function by 0.09 eV (2%). Two other settings matter more. ", "lab_check": "The conductance hasn't been checked against measurements. The work functions missed our check, on 24 clean faces of ten elements, in films of 1.5 nm or more, against Derry, Kern and Worth's recommended values (as arXiv:1902.07811 quotes them). On average r²SCAN's were 0.28 eV (5.9%) off, PBEsol's 0.20 eV (4.2%) and RPBE's 0.41 eV (8.7%), mostly too low, where our mark was 5%. Their changes between faces were 38 to 43% off, against a mark of 35%, though about 89% had the right sign.", "results": {"r²SCAN": {"ballistic_conductance_along": {"[100]": {"in_quanta_of_2e2_over_h": 4.01, "per_area_of_the_cross_section_per_fOhm_m2": 1.8, "the_bulk's_per_fOhm_m2": 1.05, "over_the_bulk's": 1.71, "quanta_with_the_chemical_potential_shifted_by_eV": {"-0.2": 3.99, "-0.1": 4.0, "+0.1": 4.22, "+0.2": 4.7}, "conductivity_over_the_bulk's_if_all_states_had_one_lifetime": 1.68}}, "density_of_states_at_the_chemical_potential_per_eV_and_atom_of_the_conductor": 0.39, "the_bulk's_density_of_states": 0.305, "work_function_eV": 3.99, "excess_energy_eV_per_atom": 1.157, "excess_energy_per_nominal_surface_J_m2": 1.8}, "PBEsol": {"lengths_scaled_by": 0.998, "ballistic_conductance_along": {"[100]": {"in_quanta_of_2e2_over_h": 4.09, "per_area_of_the_cross_section_per_fOhm_m2": 1.85, "the_bulk's_per_fOhm_m2": 1.06, "over_the_bulk's": 1.75, "quanta_with_the_chemical_potential_shifted_by_eV": {"-0.2": 3.97, "-0.1": 4.0, "+0.1": 4.78, "+0.2": 4.42}, "conductivity_over_the_bulk's_if_all_states_had_one_lifetime": 1.71}}, "density_of_states_at_the_chemical_potential_per_eV_and_atom_of_the_conductor": 0.535, "the_bulk's_density_of_states": 0.322, "work_function_eV": 4.0, "excess_energy_eV_per_atom": 1.187, "excess_energy_per_nominal_surface_J_m2": 1.86}, "RPBE": {"lengths_scaled_by": 1.0232, "ballistic_conductance_along": {"[100]": {"in_quanta_of_2e2_over_h": 4.0, "per_area_of_the_cross_section_per_fOhm_m2": 1.72, "the_bulk's_per_fOhm_m2": 1.01, "over_the_bulk's": 1.7, "quanta_with_the_chemical_potential_shifted_by_eV": {"-0.2": 3.99, "-0.1": 4.0, "+0.1": 4.1, "+0.2": 3.17}, "conductivity_over_the_bulk's_if_all_states_had_one_lifetime": 1.59}}, "density_of_states_at_the_chemical_potential_per_eV_and_atom_of_the_conductor": 0.461, "the_bulk's_density_of_states": 0.336, "work_function_eV": 3.86, "excess_energy_eV_per_atom": 0.893, "excess_energy_per_nominal_surface_J_m2": 1.33}}, "agreement_on_the_conductance_per_area": {"[100]": {"range_across_methods_as_percent_of_their_mean": 7, "it_is": "above the bulk's in every method"}}, "inside_the_wire": {"about": "In r²SCAN. The shares of the conductance along [100] weigh each state by its projections on the atoms' spheres, which favour d orbitals.", "a_bond_joins_atoms_of_the_ideal_cut_within_A": 3.08, "percent_of_the_bulk's_bonds_lost": 50, "mean_change_in_a_bond's_length_percent": -3.1, "widest_distance_across_between_nuclei_A": 2.8, "percent_of_atoms_that_lost_a_bond": 100, "percent_of_the_conductance_on_those": 100}, "structure_in_r²SCAN": {"repeat_A": [[4.1885, 0.0, 0.0]], "currents'_directions": {"[100]": [1.0, 0.0, 0.0]}, "atoms_A": [["Cu", 2.094, 2.828, 4.823], ["Cu", 0.0, 2.093, 6.105], ["Al", 0.0, 4.199, 4.846], ["Al", 2.094, 2.801, 7.278], ["Cu", 2.094, 4.907, 6.019], ["Cu", 0.0, 4.172, 7.302]]}, "run_times": ["r²SCAN relaxation of a bulk crystal, in VASP, 4 runs (1 to 8 atoms): 12 to 342 s each on 16 vCPUs (AMD EPYC, Intel Xeon).", "r²SCAN bands of a bulk crystal, in VASP (8 atoms): 1,508 s on 32 vCPUs (AMD EPYC).", "PBEsol relaxation of a bulk crystal, in VASP, 4 runs (1 to 8 atoms): 6 to 283 s each on 16 vCPUs (AMD EPYC).", "PBEsol bands of a bulk crystal, in VASP (8 atoms): 558 s on 32 vCPUs (AMD EPYC).", "RPBE relaxation of a bulk crystal, in VASP, 4 runs (1 to 8 atoms): 6 to 241 s each on 16 vCPUs (AMD EPYC).", "RPBE bands of a bulk crystal, in VASP (8 atoms): 674 s on 32 vCPUs (AMD EPYC).", "PBEsol relaxation of a wire, in VASP, 2 runs (6 atoms): 26 to 49 s each on 16 vCPUs (AMD EPYC, Intel Xeon).", "r²SCAN relaxation of a wire, in VASP (6 atoms): 144 s on 16 vCPUs (AMD EPYC).", "r²SCAN single point of a wire, in VASP, 4 runs (6 atoms): 103 to 247 s each on 16 vCPUs (AMD EPYC).", "r²SCAN bands of a wire, in VASP (6 atoms): 471 s on 16 vCPUs (Intel Xeon).", "r²SCAN single point of a bulk crystal, in VASP, 2 runs (1 to 8 atoms): 20 to 1,071 s each on 16 vCPUs (AMD EPYC).", "PBEsol bands of a wire, in VASP (6 atoms): 172 s on 16 vCPUs (Intel Xeon).", "PBEsol single point of a bulk crystal, in VASP, 2 runs (1 to 8 atoms): 5 to 199 s each on 16 vCPUs (AMD EPYC).", "RPBE bands of a wire, in VASP (6 atoms): 127 s on 16 vCPUs (AMD EPYC).", "RPBE single point of a bulk crystal, in VASP, 2 runs (1 to 8 atoms): 37 to 232 s each on 16 vCPUs (AMD EPYC)."]}